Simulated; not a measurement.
{"formula": "Ti3O5", "space_group": "C2/m", "property": "surface energy and band edges", "of": {"face": "(2 0 -1)", "termination": "TiO2, with Ti2O2 at 0.30 Å beneath it as cut"}, "method": {"name": "r²SCAN+U (U = 1.4 eV on Ti) on a slab", "program": "dft"}, "notes": ["The cut breaks 14.9 Ti–O (2.01 to 2.14 Å) bonds per nm², for the two new faces together.", "In the slab, the orbitals that have a U started from the crystal's own filling. The free atoms were slightly shaken. The outer ions' other fillings weren't searched, and one may lie lower.", "The slab is bare and stoichiometric. A learned potential (PET-OMat) chose its cut and starting positions, from which r²SCAN+U relaxed it.", "The remaining notes are on the crystal's structure and ground state.", "A real form can lie above another if it is made at high pressure or temperature. DFT can also misrank two forms, as r²SCAN puts rutile above anatase, and hcp Co above bcc.", "r²SCAN+U can choose the wrong magnetic order, or give one to a crystal that really has none.", "A U can give moments to a compound with one d electron that really has none, as it does the metal SrVO₃, and VO₂, whose ions really pair."], "caution": "Some of these results are doubtful; see the notes after them.", "values": {"surface_energy_J_per_m2": null, "ionisation_energy_eV": null, "electron_affinity_eV": null}, "structure": {"cell": {"a": 9.949, "b": 3.808, "c": 9.506, "beta": 91.58}, "sites": [["Ti", "4i", 0.0605, 0, 0.3579], ["Ti", "4i", 0.1336, 0, 0.0479], ["Ti", "4i", 0.2144, 0, 0.7318], ["O", "4i", 0.0465, 0, 0.8462], ["O", "4i", 0.1249, 0, 0.5631], ["O", "4i", 0.2467, 0, 0.2435], ["O", "4i", 0.3187, 0, 0.9384], ["O", "4i", 0.3991, 0, 0.6583]], "relaxed_in": "r²SCAN+U (U = 1.4 eV on Ti)", "starting_structure": "a measured one from the Crystallography Open Database", "slab": {"atoms": 48, "thickness_A": 13.4, "surface_cell": {"a": 3.81, "b": 10.78, "gamma": 79.8}}}, "ground_state": {"method": "r²SCAN+U", "program": "dft", "energy_above_hull_meV_per_atom": 24, "magnetic_order": "antiferromagnetic"}, "notes_on_the_results": {"notes": ["The slab, or the cell that it's set against, may not have kept the crystal's state of spins and orbitals, since the slab has under a quarter of that cell's gap. So its figures are unreliable, and none is given as a value.", "The remaining notes are on the crystal's structure and ground state.", "The crystal lies 24 meV per atom above another structure of this formula, one from our own calculations in space group Cmc2_1."], "on_the_method": {"known_error": "None applies, since it gives no value."}}, "run_times": {"this_property": ["The learned potential PET-OMat, first guess at the structure, which DFT may not use (16 atoms): 7 s on 4 vCPUs (AMD EPYC).", "The learned potential PET-OMat, screening and relaxations of candidate slabs, 4 runs: from 50 s (at most 96 atoms, 1 face) to 4.7 min (at most 96 atoms, 15 faces) on 16 vCPUs (AMD EPYC), summing to 9.6 min.", "r²SCAN+U relaxation in a fixed cell, 9 runs (spin-polarised): from 4.9 min (16 atoms, 192 k-points, 7 steps) to 2.1 h (96 atoms, 9 k-points, cell with vacuum, 12 steps) on 16 vCPUs (AMD EPYC), summing to 5.1 h.", "r²SCAN+U relaxation in a fixed cell, 2 runs (spin-polarised, cell with vacuum): 47 min (48 atoms, 18 k-points, 11 steps) and 2.0 h (144 atoms, 9 k-points, 8 steps) on 32 vCPUs (AMD EPYC).", "r²SCAN+U single point, 13 runs (spin-polarised): from 45 s (16 atoms, 162 k-points) to 24 min (80 atoms, 24 k-points, cell with vacuum) on 16 vCPUs, summing to 68 min.", "r²SCAN+U single point, 2 runs (spin-polarised, cell with vacuum): 10 min (48 atoms, 90 k-points) and 18 min (144 atoms, 9 k-points) on 32 vCPUs (AMD EPYC).", "r²SCAN+U single point with band energies, 2 runs (spin-polarised): 36 s (16 atoms, 108 k-points, bands at 1 k-point) and 9.7 min (48 atoms, 48 k-points, bands at 46 k-points, cell with vacuum) on 16 vCPUs (AMD EPYC).", "r²SCAN+U single point with band energies (16 atoms, 60 k-points, bands at 1 k-point, spin-polarised): 59 s on 4 vCPUs (AMD EPYC).", "r²SCAN+U single point with band energies, 2 runs (spin-polarised, cell with vacuum): 15 min (80 atoms, 24 k-points, bands at 26 k-points) and 69 min (144 atoms, 9 k-points, bands at 14 k-points) on 32 vCPUs.", "HSE06 single point, 2 runs (spin-polarised): 8.3 min (16 atoms, 60 k-points) and 2.8 h (32 atoms, 20 k-points, cell with vacuum) on 16 vCPUs (AMD EPYC).", "HSE06 single point, with its SCF unconverged, 3 runs (spin-polarised, cell with vacuum): from 5.2 min (32 atoms, 20 k-points) to 13 min (48 atoms, 10 k-points) on 16 vCPUs (AMD EPYC), summing to 24 min.", "HSE06 single point, with its SCF unconverged, 2 runs (96 atoms, 4 k-points, spin-polarised, cell with vacuum): 19 to 56 min each on 32 vCPUs (AMD EPYC).", "r²SCAN+U relaxation in a fixed cell, with its SCF unconverged (48 atoms, 18 k-points, spin-polarised, cell with vacuum): 11 min on 16 vCPUs (AMD EPYC).", "Together these used 351 vCPU-hours.", "These runs were for 4 cuts of its faces together."]}}